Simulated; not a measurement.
{"formula": "Cs2TeI4Br2", "space_group": "I4/mmm", "property": "spin–orbit splittings at the band edges", "method": {"name": "r²SCAN with spin–orbit coupling", "program": "dft", "known_error": "In our tests on 11 semiconductors with no atom heavier than tellurium, r²SCAN's split-off energies were typically 5% under the measured ones (in Carrier and Wei, arXiv:cond-mat/0403409), while its gaps are usually too narrow, and its spin splittings have had only one test against measurement (Sakano et al., arXiv:1205.3005)."}, "notes": ["The bands, and so the gap, were made self-consistent with spin–orbit coupling, with no atom moved.", "The crystal has an inversion, which with time reversal keeps every level twofold, so no band's spins are split.", "Coordinates of k are in the reciprocal axes of the conventional cell.", "The remaining notes are on the crystal's structure and ground state.", "The gap of a halide in r²SCAN+rVV10 is typically 25 to 35% too narrow, by our tests.", "With spin–orbit coupling a gap in r²SCAN+rVV10 is usually too narrow, so it needn't be nearer the real one than the gap without."], "values": {"r²SCAN_gap_without_the_coupling_eV": 1.54, "r²SCAN_gap_with_the_coupling_eV": 1.42, "valence_top_at": "near k = (0.5, 0.49, 0.16)", "conduction_bottom_at": "zone-boundary point k = (0.5, 0, 0.5)", "valence_spin_splitting_meV": 0, "valence_spin_splitting_coefficient_α_eV_Å": 0, "conduction_spin_splitting_meV": 0, "conduction_spin_splitting_coefficient_α_eV_Å": 0}, "structure": {"cell": {"a": 8.169, "c": 11.219}, "sites": [["Cs", "4d", 0, 0.5, 0.25], ["Te", "2a", 0, 0, 0], ["I", "8h", 0.2547, 0.2547, 0], ["Br", "4e", 0, 0, 0.2426]], "relaxed_in": "r²SCAN+rVV10", "starting_structure": "a calculated one from the Open Quantum Materials Database"}, "ground_state": {"method": "r²SCAN+rVV10", "program": "dft", "energy_above_hull_meV_per_atom": 8, "magnetic_order": "none"}, "notes_on_the_results": {"notes": ["Without the coupling, neither edge is a threefold level that lies clear of the other bands, so no split-off energy is given.", "The remaining notes are on the crystal's structure and ground state.", "The crystal's relaxation began in space group I4/m with 9 atoms in the primitive cell, and ended within 0.03 Å of the higher symmetry of space group I4/mmm."]}, "run_times": {"this_property": ["r²SCAN single point, 2 runs (9 atoms): 6 s (3×3×3 k-mesh) and 10 s (5×5×5 k-mesh) on 4 vCPUs (Intel Xeon).", "r²SCAN single point with band energies, 3 runs (9 atoms, 3×3×3 k-mesh): from 15 s (bands at 44 k-points) to 23 s (bands at 42 k-points) on 4 vCPUs (Intel Xeon), summing to 53 s.", "r²SCAN+SOC single point with band energies (9 atoms, 3×3×3 k-mesh, with a search for the band edges over many further k-points): 12 s on 16 vCPUs (AMD EPYC).", "Together these used 7.8 vCPU-minutes."]}}